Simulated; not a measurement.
{"formula": "V3Sb(PO4)6", "space_group": "P1", "property": "orbital make-up of the electronic states", "method": {"name": "r²SCAN, with Löwdin's projections of the states", "program": "our DFT code", "known_error": "In our tests on 61 crystals, our DFT code and VASP agreed within 0.05 eV on a centre and 1 point on a share nine times in ten, but another choice of orbitals often changes a share by 10 to 60% of itself, and typically moves a centre by 0.1 eV, or by 0.3 for an early metal's d and 0.7 for a metal's p."}, "notes": ["Our DFT code projects the states on free atoms' orbitals, made orthogonal by Löwdin's method, and our own script averages over energy, so counts and shares are approximate.", "A shell's centre is the mean energy of the middle 80% of its filled states, over all its element's atoms, and its marks are the means around their 10% and 90% points. Its count includes its share of the bonds, so a formally empty shell has one too.", "Energies are from the valence-band top, and states are counted down to −12 eV, or −17 for Sb 5s. A shell may have gaps between its marks, so its centre is a mean and needn't be a level. Weight in a distant band can pull a mark far out, and the centre too.", "The shares of the highest filled and the lowest empty state are means over any states that are degenerate with them. Those within 0.3 eV can differ, since a flatter band nearby can outweigh that state.", "The rest of the states lies in shells that aren't named, such as most elements' outer s, or in no orbital, as between the atoms. Most metals' empty p shells aren't projected on, so their neighbours' counts and shares take in part of that weight.", "These states are calculated without spin–orbit coupling, which would split Sb 5p.", "The remaining notes are on the crystal's structure and ground state.", "r²SCAN can choose the wrong magnetic order, or give one to a crystal that really has none."], "caution": "Some of these results are doubtful; see the notes after them.", "structure": {"cell": {"a": 8.293, "b": 8.331, "c": 8.68, "alpha": 61.4, "beta": 61.88, "gamma": 60.16}, "sites": [["V", "1a", 0, 0, 0], ["V", "1a", 0.2125, 0.2191, 0.3569], ["V", "1a", 0.7179, 0.7203, 0.8423], ["Sb", "1a", 0.5028, 0.5036, 0.4879], ["P", "1a", 0.1033, 0.3961, 0.6682], ["P", "1a", 0.3275, 0.8939, 0.1666], ["P", "1a", 0.3888, 0.831, 0.675], ["P", "1a", 0.6132, 0.3213, 0.1738], ["P", "1a", 0.8273, 0.106, 0.6728], ["P", "1a", 0.8928, 0.6123, 0.1709], ["O", "1a", 0.0152, 0.113, 0.5113], ["O", "1a", 0.0485, 0.4105, 0.2015], ["O", "1a", 0.0569, 0.2273, 0.8406], ["O", "1a", 0.0954, 0.3901, 0.4998], ["O", "1a", 0.1274, 0.9612, 0.1433], ["O", "1a", 0.2297, 0.8538, 0.8558], ["O", "1a", 0.3095, 0.3756, 0.6457], ["O", "1a", 0.3289, 0.0401, 0.2206], ["O", "1a", 0.3414, 0.6933, 0.3234], ["O", "1a", 0.3693, 0.0223, 0.5193], ["O", "1a", 0.3731, 0.6747, 0.6386], ["O", "1a", 0.411, 0.322, 0.2164], ["O", "1a", 0.4846, 0.8721, 0.987], ["O", "1a", 0.5891, 0.7535, 0.6999], ["O", "1a", 0.6314, 0.326, 0.3414], ["O", "1a", 0.652, 0.4891, 0.0041], ["O", "1a", 0.6657, 0.3119, 0.6494], ["O", "1a", 0.7017, 0.6267, 0.3361], ["O", "1a", 0.7642, 0.959, 0.6827], ["O", "1a", 0.7669, 0.1268, 0.146], ["O", "1a", 0.8475, 0.6676, 0.9969], ["O", "1a", 0.862, 0.0502, 0.8526], ["O", "1a", 0.9575, 0.5906, 0.6974], ["O", "1a", 0.9579, 0.7656, 0.1499]], "relaxed_in": "r²SCAN", "starting_structure": "a calculated one from the Materials Project"}, "values": {"filled_shells": {"V 3d": {"electrons_per_atom": 2.9, "centre_eV": -4.72, "lower_mark_eV": -8.5, "upper_mark_eV": -0.2}, "Sb 5s": {"electrons_per_atom": 0.7, "centre_eV": -11.93, "lower_mark_eV": -12.5, "upper_mark_eV": -6.7}, "Sb 5p": {"electrons_per_atom": 1.1, "centre_eV": -8.55, "lower_mark_eV": -10.4, "upper_mark_eV": -4.6}, "P 3p": {"electrons_per_atom": 1.0, "centre_eV": -6.74, "lower_mark_eV": -8.4, "upper_mark_eV": -3.7}, "O 2p": {"electrons_per_atom": 4.9, "centre_eV": -4.48, "lower_mark_eV": -8.2, "upper_mark_eV": -2.0}}, "shares_within_0.3_eV_of_the_valence_band_top_percent": {"V 3d": 71, "O 2p": 24, "P 3p": 2, "the rest": 3}, "shares_within_0.3_eV_of_the_conduction_band_bottom_percent": {"V 3d": 71, "O 2p": 24, "P 3p": 2, "the rest": 3}, "shares_of_the_highest_filled_state_percent": {"V 3d": 69, "O 2p": 27, "P 3p": 1, "the rest": 3}, "shares_of_the_lowest_empty_state_percent": {"V 3d": 69, "O 2p": 26, "P 3p": 2, "the rest": 3}, "other_spins_edge_below_the_valence_band_top_eV": 1.58, "other_spins_edge_above_the_conduction_band_bottom_eV": 0.43, "top_and_bottom_have_opposite_spins": false}, "ground_state": {"method": "r²SCAN", "program": "our DFT code", "energy_above_hull_meV_per_atom": 9, "magnetic_order": "ferromagnetic"}, "notes_on_the_results": {"notes": ["What a shell has below the lowest energy that is counted, as in the 2s bands of N, O and F, is left out, so its count can be short. That limit may run through a band here, so the marks and centres of Sb 5p may depend on it.", "The remaining notes are on the crystal's structure and ground state.", "The crystal's relaxation began in space group R3 with 34 atoms in the primitive cell, and didn't keep that symmetry.", "Without a U, the gap in r²SCAN of a compound with moments on an open d shell can be several times too narrow."]}, "run_times": {"this_property": ["Our DFT code, r²SCAN single point with density of states (68 atoms, 48 k-points, 245-point k-mesh for the density of states, spin-polarised): 37 min on 16 vCPUs (AMD EPYC)."]}}